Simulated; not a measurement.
{"formula": "Hf2TiNi4Sb4", "space_group": "I-42m", "property": "electronic permittivity and Born charges", "method": {"name": "HSE06 perturbation theory, with the ions held, on the structure from r²SCAN", "program": "dft", "known_error": "In our tests of HSE06 on 19 crystals without moments, the electronic permittivity was typically 2% from the measured one, and at worst 35% too low."}, "notes": ["The structure's stability wasn't tested in HSE06.", "The values leave out spin–orbit coupling."], "caution": "Some of these results are doubtful; see the notes after them.", "values": {"electronic_permittivity": null, "refractive_index": null, "principal_refractive_indices": null, "birefringence": null, "reflectance_below_the_gap": null, "electronic_polarisability_Å3_per_formula_unit": null, "electronic_permittivity_tensor": null, "born_charges_e": null}, "structure": {"cell": {"a": 5.988, "c": 11.842}, "sites": [["Hf", "4d", 0, 0.5, 0.25], ["Ti", "2a", 0, 0, 0], ["Ni", "8i", 0.2344, 0.2344, 0.1264], ["Sb", "4c", 0, 0.5, 0], ["Sb", "4e", 0, 0, 0.2637]], "relaxed_in": "r²SCAN", "starting_structure": "a calculated one from the Open Quantum Materials Database"}, "ground_state": {"method": "r²SCAN", "program": "dft", "energy_above_hull_meV_per_atom": 9, "magnetic_order": "none"}, "notes_on_the_results": {"notes": ["Those differ slightly, which adds to the error of any difference between the runs, and can by itself fail a check.", "The numbers that follow are only as calculated, and are too unsure to count as results. The response to a field didn't converge with the k-points of our usual mesh, and no finer one was run.", "Electronic permittivity ε∞, with the ions held: 16.68 in the plane of a and b and 16.14 along c, with a mean of 16.50. Well below the gap and above the vibrations, the mean gives a refractive index of 4.062, and the birefringence is 0.067, with the lower index for a field along c.", "Born charges in e, as means over directions: Hf +2.76, Ti +2.84 (principal values +2.23, +3.15 and +3.15), Ni −2.99 (principal values −3.40, −3.18 and −2.39), Sb1 +0.75 (principal values +0.44, +0.64 and +1.18), Sb2 +1.04 (principal values +0.86, +0.89 and +1.38).", "Where the gap without exact exchange is narrow or closed, as it is here, HSE06's electronic permittivity can be far off.", "The remaining notes are on the crystal's structure and ground state.", "Without spin–orbit coupling, a narrow gap in r²SCAN of a compound of Sb, Te, Hg or Tl can be too wide as well as too narrow."]}, "run_times": {"this_property": ["HSE06 single point (11 atoms, 36 k-points): 60 s on 16 vCPUs (Intel Xeon).", "HSE06 DFPT permittivity and Born charges with their ground state (11 atoms, 36 k-points): 27 min on 16 vCPUs (Intel Xeon).", "r²SCAN DFPT permittivity and Born charges with their ground state (11 atoms, 36 k-points): 15 min on 4 vCPUs (Intel Xeon).", "r²SCAN DFPT permittivity and Born charges with their ground state (11 atoms, 147 k-points, further k-points of its own for the field's response): 47 s on 16 vCPUs (Intel Xeon).", "Together these used 8.6 vCPU-hours."]}}